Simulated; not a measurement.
{"formula": "Mg3Rh2Pd", "space_group": "P4/mmm", "property": "orbital make-up of the electronic states", "method": {"name": "r²SCAN, with Löwdin's projections of the states", "program": "our DFT code", "known_error": "In our tests on 61 crystals, our DFT code and VASP agreed within 0.05 eV on a centre and 1 point on a share nine times in ten, but another choice of orbitals often changes a share by 10 to 60% of itself, and typically moves a centre by 0.1 eV, or by 0.3 for an early metal's d and 0.7 for a metal's p."}, "notes": ["Our DFT code projects the states on free atoms' orbitals, made orthogonal by Löwdin's method, and our own script averages over energy, so counts and shares are approximate.", "A shell's centre is the mean energy of the middle 80% of its filled states, over all its element's atoms, and its marks are the means around their 10% and 90% points. Its count includes its share of the bonds, so a formally empty shell has one too.", "Energies are from the Fermi level, and states are counted down to −12 eV. A shell may have gaps between its marks, so its centre is a mean and needn't be a level. Weight in a distant band can pull a mark far out, and the centre too.", "Densities of states are of both spins, and are converged to about 5%, except beside narrow peaks and in dips. Those at the Fermi level are averaged over about 0.1 eV, so beside a steep edge they take in its tail."], "caution": "Some of these results are doubtful; see the notes after them.", "structure": {"cell": {"a": 3.113, "c": 9.3}, "sites": [["Mg", "1a", 0, 0, 0], ["Mg", "2g", 0, 0, 0.3262], ["Rh", "2h", 0.5, 0.5, 0.1656], ["Pd", "1d", 0.5, 0.5, 0.5]], "relaxed_in": "r²SCAN", "starting_structure": "a calculated one from the Alexandria database"}, "values": {"filled_shells": {"Rh 4d": {"electrons_per_atom": 8.9, "centre_eV": -1.73, "lower_mark_eV": -3.3, "upper_mark_eV": -0.6}, "Pd 4d": {"electrons_per_atom": 9.7, "centre_eV": -2.98, "lower_mark_eV": -4.2, "upper_mark_eV": -1.7}}, "states_at_the_fermi_level_per_eV_per_atom": 0.35, "mean_states_per_eV_per_atom_in_ranges_from_the_fermi_level": {"−1.5 to 0 eV": 1.13, "−0.3 to 0 eV": 0.44, "0 to 0.3 eV": 0.31, "0 to 1.5 eV": 0.25}, "shares_at_the_fermi_level_percent": {"Rh 4d": 51, "Pd 4d": 6, "the rest": 42}, "states_at_the_fermi_level_per_eV_per_atom_of_its_element": {"Rh 4d": 0.54, "Pd 4d": 0.13}}, "ground_state": {"method": "r²SCAN", "program": "our DFT code", "energy_above_hull_meV_per_atom": 1, "magnetic_order": "none"}, "notes_on_the_results": {"notes": ["Within 1.5 eV of the Fermi level the density of states, per eV and atom and averaged over about 0.1 eV, is highest (1.72) at −1.05 eV. Within 1.5 eV of the Fermi level it is lowest (0.19) at +0.85 eV.", "The rest of the states lies in shells that aren't named, such as most elements' outer s, or in no orbital, as between the atoms. At the Fermi level it is so large that the named shells are a poor description. Most metals' empty p shells aren't projected on, so their neighbours' counts and shares take in part of that weight."]}, "run_times": {"this_property": ["Our DFT code, r²SCAN single point with density of states (6 atoms, 484 k-points, 3,087-point k-mesh for the density of states): 25 s on 4 vCPUs (AMD EPYC)."]}}